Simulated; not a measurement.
{"formula": "CsLaSnSe3", "space_group": "P2_1/m", "property": "band gap", "method": {"name": "HSE06, without phonons or spin–orbit coupling, but for the values that name the coupling", "program": "dft", "known_error": "In our tests on 150 semiconductors to which it gave 1 to 4 eV, HSE06 missed the measured gap by 0.3 eV on average, and was up to about 1 eV too narrow in ionic ones."}, "notes": ["HSE06's band edges were sought on its k-mesh, at points where the ground state's bands lie at or near their edges, and where its own levels pointed to a narrower gap. So a place that symmetry doesn't fix is usually taken from those bands, and is only rough.", "The change that spin–orbit coupling makes to the gap is from HSE06 made self-consistent with it.", "Coordinates of k are in the reciprocal axes of the conventional cell."], "values": {"band_gap_eV": 1.51, "gap_type": "indirect", "valence_top_at": "near k = (0.04, 0.1, −0.06)", "conduction_bottom_at": "Γ", "least_direct_gap_eV": 1.58, "least_direct_gap_at": "Γ", "band_gap_with_spin_orbit_eV": 1.48, "least_direct_gap_with_spin_orbit_eV": 1.54}, "structure": {"cell": {"a": 9.209, "b": 4.307, "c": 11.753, "beta": 108.18}, "sites": [["Cs", "2e", 0.2417, 0.25, 0.2779], ["La", "2e", 0.648, 0.25, 0.1524], ["Sn", "2e", 0.134, 0.25, 0.5606], ["Se", "2e", 0.1058, 0.25, 0.7768], ["Se", "2e", 0.5863, 0.25, 0.8899], ["Se", "2e", 0.6663, 0.25, 0.4169]], "relaxed_in": "r²SCAN+rVV10", "starting_structure": "a calculated one from the Alexandria database"}, "ground_state": {"method": "r²SCAN+rVV10", "program": "dft", "energy_above_hull_meV_per_atom": 28, "band_gap_eV": 1.23, "band_gap_with_spin_orbit_eV": 1.2, "magnetic_order": "none"}, "notes_on_the_results": {"notes": ["At their nearest, the two edges' k-points lie 0.15 Å⁻¹ apart."]}, "run_times": {"this_property": ["HSE06 single point with band energies (12 atoms, 48 k-points, bands at 3 k-points): 34 s on 32 vCPUs (Intel Xeon).", "HSE06 single point with band energies (12 atoms, 12 k-points, bands at 1 k-point): 14 s on 16 vCPUs (Intel Xeon).", "HSE06+SOC single point with band energies (12 atoms, 12 k-points, bands at 1 k-point): 47 s on 32 vCPUs (Intel Xeon).", "Together these used 47 vCPU-minutes."]}}